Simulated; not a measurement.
{"formula": "K2Am2Ti3O10", "space_group": "Fmm2", "property": "electric field gradients and quadrupole couplings", "method": {"name": "r²SCAN", "program": "dft", "known_error": "In our tests on 74 crystals, none a known magnet or with a U, 83 quadrupole couplings lay typically 10% from the measured ones, but small ones can be far off, and in four salts with nearly degenerate d orbitals Fe's Mössbauer splittings were mostly 1.6 to 3 times too large."}, "notes": ["The gradients are for atoms at rest. Vzz is the tensor's principal value of largest size. A coupling is the size of eQVzz/h, for the isotope's tabulated quadrupole moment Q (Stone, IAEA, INDC(NDS)-0833, 2021). A site's number counts its element's sites in the structure's order.", "Spin–orbit coupling is left out, which can move the gradients at and beside Am. In our tests it moved some heavy elements' by next to nothing, and Bi's in Bi₂Se₃ by over half.", "The gradients are those of the magnetic state, whose order, uneven filling of the orbitals or slight distortion can give a site a gradient or an asymmetry that the structure's symmetry forbids. Where it makes a site's atoms differ, the largest is given. An NQR line leaves out the hyperfine field of that order, which would split it.", "The remaining notes are on the crystal's structure and ground state.", "Nearly all the compounds of Am from which the hull is built are copies of like elements' compounds, so a missing competing phase is likelier than usual.", "A partly filled 5f shell has several states in r²SCAN, and a calculation can end in one that is up to 0.1 eV per atom above the lowest, with another gap and another ranking of the magnetic orders. In our tests against measurement, r²SCAN bound trivalent americium too weakly, by about 0.8 eV for each Am atom, and tetravalent by 0.4. So it can make americium divalent where it really isn't.", "The ground state's moments on americium are the spins alone, without the orbital moments that spin–orbit coupling brings. In trivalent americium, the usual kind, the orbital moment cancels the spin, so americium may really have no moment.", "r²SCAN puts the filled 5f levels of americium too high and the empty ones too low, so the real gap may be much wider than r²SCAN's, as it was by 1.5 to 2 eV in our tests of three dioxides.", "The ground state's two gaps alone don't show whether spin–orbit coupling has inverted the bands.", "r²SCAN can choose the wrong magnetic order, or give one to a crystal that really has none."], "caution": "The crystal's structure or ground state is in some doubt; see the notes after the results.", "structure": {"cell": {"a": 5.467, "b": 29.401, "c": 5.482}, "sites": [["K", "8c", 0, 0.2077, 0], ["Am", "8c", 0, 0.0717, 0.012], ["Ti", "4a", 0, 0, 0.4914], ["Ti", "8c", 0, 0.1391, 0.503], ["O", "8c", 0, 0.0645, 0.4816], ["O", "8c", 0, 0.1986, 0.4991], ["O", "8d", 0.2364, 0, 0.2127], ["O", "16e", 0.2464, 0.1256, 0.7536]], "relaxed_in": "r²SCAN", "starting_structure": "a guess, made by putting other elements into another crystal's structure, with its cell estimated from like compounds, by learned potentials and a fit to DFT's volumes"}, "values": {"sites": {"K": {"Vzz_1e21_V_per_m2": 1.26, "asymmetry": 0.08, "isotope": "39K", "quadrupole_coupling_size_MHz": 1.84, "highest_NQR_line_MHz": 0.921}, "Am": {"Vzz_1e21_V_per_m2": null}, "Ti1": {"Vzz_1e21_V_per_m2": -4.14, "asymmetry": 0.32, "Vzz_axis": "along b (towards a neighbouring O)", "isotope": "49Ti", "quadrupole_coupling_size_MHz": 24.7, "highest_NQR_line_MHz": 5.24}, "Ti2": {"Vzz_1e21_V_per_m2": -3.45, "asymmetry": 0.04, "Vzz_axis": "along b (towards a neighbouring O)", "isotope": "49Ti", "quadrupole_coupling_size_MHz": 20.6, "highest_NQR_line_MHz": 4.42}, "O1": {"Vzz_1e21_V_per_m2": -1.55, "asymmetry": 0.21, "isotope": "17O", "quadrupole_coupling_size_MHz": 0.962, "highest_NQR_line_MHz": 0.286}, "O2": {"Vzz_1e21_V_per_m2": -1.96, "asymmetry": 0.0, "isotope": "17O", "quadrupole_coupling_size_MHz": 1.22, "highest_NQR_line_MHz": 0.365}, "O3": {"Vzz_1e21_V_per_m2": 0.44, "asymmetry": 0.67, "isotope": "17O", "quadrupole_coupling_size_MHz": 0.274, "highest_NQR_line_MHz": 0.077}, "O4": {"Vzz_1e21_V_per_m2": -2.19, "asymmetry": 0.07, "isotope": "17O", "quadrupole_coupling_size_MHz": 1.35, "highest_NQR_line_MHz": 0.406}}}, "ground_state": {"method": "r²SCAN", "program": "dft", "energy_above_hull_meV_per_atom": 13, "magnetic_order": "ferromagnetic", "kind_of_order_is_decided_in_this_method": false}, "notes_on_the_results": {"notes": ["In 10²¹ V/m², Vzz comes out as −4.63 (asymmetry 0.76) at Am. That isn't given as a value, since the f shell may be partly filled, and this calculation can't be relied on for which of its orbitals are filled.", "The remaining notes are on the crystal's structure and ground state.", "The magnetic order is undecided, since the lowest states are too close to rank with confidence."]}, "run_times": {"this_property": ["r²SCAN single point with electric field gradients (17 atoms, 200 k-points, spin-polarised): 62 s on 16 vCPUs (Intel Xeon)."]}}